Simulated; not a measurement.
{"formula": "Cs3PaU2O9", "space_group": "P-3m1", "property": "effective masses", "method": {"name": "r²SCAN without spin–orbit coupling or phonons, as the bare bands' conductivity masses, averaged over each edge's carriers at 300 K", "program": "The DFT code and BoltzTraP2 26.3.1"}, "notes": ["A carrier's mass is the harmonic mean over directions.", "The distance to the next band is the least at one k-point, among the states within 0.1 eV of the edge.", "The moments are held in their order, which a real crystal may have lost at 300 K. Another order, even of nearly the same energy, can halve or double a heavy mass.", "Values are capped at 50 mₑ. A heavier mass is only rough, and the interpolation's noise can make it far too light.", "In reality an actinide's 5f bands are much changed by spin–orbit coupling and by correlation, which are left out, so the figures for any edge that is made of them are only a rough guide.", "The remaining notes are on the crystal's structure and ground state.", "Few compounds of Pa have been made, so a missing competing phase is likelier than usual.", "A partly filled 5f shell has several states in r²SCAN, and a calculation can end in one that is up to 0.1 eV per atom above the lowest, with another gap and another ranking of the magnetic orders.", "The ground state's moments on uranium are the spins alone, without the orbital moments that spin–orbit coupling brings. The real moments on uranium, and their order, may be quite different, or they may vanish.", "r²SCAN puts the filled 5f levels of uranium too high and the empty ones too low, so the real gap may be much wider than r²SCAN's, as it was by 1.5 to 2 eV in our tests of three dioxides.", "With spin–orbit coupling a gap in r²SCAN is usually too narrow, so it needn't be nearer the real one than the gap without.", "r²SCAN can choose the wrong magnetic order, or give one to a crystal that really has none."], "caution": "Some of these results are doubtful; see the notes after them.", "values": {"electron_mass_mₑ": 4.8, "electron_masses_by_direction_mₑ": {"in the ab plane": 4.4, "along c": 5.8}, "electron_density_of_states_mass_mₑ": 8.1, "effective_density_of_conduction_states_at_300_K_per_cm3": 5.8e+20, "conduction_bottom_at": "A", "distance_to_the_next_conduction_band_of_its_spin_eV": 0.0, "hole_mass_mₑ": "over 50", "hole_masses_by_direction_mₑ": {"in the ab plane": "over 50", "along c": "over 50"}, "hole_density_of_states_mass_mₑ": 31, "effective_density_of_valence_states_at_300_K_per_cm3": 4.4e+21, "valence_top_at": "K", "distance_to_the_next_valence_band_of_its_spin_eV": 1.34}, "structure": {"cell": {"a": 6.223, "c": 7.622}, "sites": [["Cs", "1a", 0, 0, 0], ["Cs", "2d", "1/3", "2/3", 0.3327], ["Pa", "1b", 0, 0, 0.5], ["U", "2d", "1/3", "2/3", 0.8345], ["O", "3e", 0.5, 0, 0], ["O", "6i", 0.1676, 0.8324, 0.6679]], "relaxed_in": "r²SCAN", "starting_structure": "a calculated one from the Alexandria database"}, "ground_state": {"method": "r²SCAN", "program": "dft", "energy_above_hull_meV_per_atom": 2, "magnetic_order": "antiferromagnetic"}, "notes_on_the_results": {"notes": ["Two bands of one spin meet at the conduction bottom, to within 5 meV.", "Holes, whose edge lies at K: 780 mₑ in the ab plane and 80 along c, with a harmonic mean of 200. Their density-of-states mass, with all bands and valleys, is 31.4 mₑ. At the edge's own wavevector, the next band of its spin lies 1.87 eV lower. Among the states within 0.1 eV of the edge, that vertical distance falls to about 1.34 eV.", "The gap of these bands, 1.70 eV, is well under HSE06's, 3.82, so their edges may be other states than the real ones, or have other shapes."], "on_the_method": {"known_error": "We have no test on magnets or on bands as narrow as its electrons' and holes', whose masses depend strongly on the functional, and whose real carriers often hop as small polarons."}}, "run_times": {"this_property": ["r²SCAN single point with band energies, 5 runs (15 atoms, 144 k-points, spin-polarised): from 34 s (bands at 38 k-points) to 87 s (bands at 320 k-points) on 16 vCPUs (Intel Xeon), summing to 4.7 min.", "BoltzTraP2, band interpolation and Boltzmann transport (15 atoms, 22 bands, 439 irreducible k-points): 8 s on 4 vCPUs (AMD EPYC).", "Together these used 75 vCPU-minutes."]}}